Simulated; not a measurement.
{"formula": "Sr3TaO6", "space_group": "P2_1/c", "property": "lattice thermal conductivity", "of": {"temperature_K": 300}, "method": {"name": "harmonic phonons by finite displacements in r²SCAN", "program": "Our DFT code for the forces and phonopy 4.13 for the interpolation, with our own scripts for the force constants and sums", "known_error": "In our tests of r²SCAN, 11 of 136 crystals with a measured structure had an imaginary mode, and in 7 crystals whose lowest mode was at 20i to 73i cm⁻¹, VASP's lay within 9 cm⁻¹ of it."}, "notes": ["The electrons are smeared by 0.15 eV, which weakens any anomaly that comes from the Fermi surface.", "The k-points can move a metal's low modes far: in our tests a denser mesh raised one by half in one metal, and made a large imaginary one real in another.", "The spectrum is that of this magnetic state, and weak moments that the real metal lacks could hide an instability.", "The values leave out spin–orbit coupling.", "The remaining notes are on the crystal's structure and ground state.", "Without a U, r²SCAN can turn an insulating oxide or halide with moments into a metal.", "r²SCAN can give a metal moments that are too large, or that the real one lacks, and can choose the wrong order."], "caution": "Some of these results are doubtful; see the notes after them.", "structure": {"cell": {"a": 5.89, "b": 6.157, "c": 10.216, "beta": 124.61}, "sites": [["Sr", "2a", 0, 0, 0], ["Sr", "4e", 0.2226, 0.0535, 0.7415], ["Ta", "2d", 0.5, 0, 0.5], ["O", "4e", 0.1799, 0.1772, 0.4523], ["O", "4e", 0.2586, 0.7359, 0.4293], ["O", "4e", 0.392, 0.0537, 0.2793]], "relaxed_in": "r²SCAN", "starting_structure": "a calculated one from the Alexandria database"}, "values": {"conductivity_W_per_m_K": null}, "ground_state": {"method": "r²SCAN", "program": "our DFT code", "energy_above_hull_meV_per_atom": 83, "magnetic_order": "ferromagnetic", "kind_of_order_is_decided_in_this_method": false}, "notes_on_the_results": {"notes": ["No conductivity was calculated, since the Boltzmann equation needs every phonon to be real.", "The imaginary modes weren't calculated again with more k-points, although too few can make one where the bands are steep.", "There are imaginary modes at 8 of the 8 wavevectors that were calculated. The lowest calculated mode is 142i cm⁻¹ at Γ. It has 47% of its kinetic energy on Ta, 42% on O and 12% on Sr. O moves furthest. So in r²SCAN the crystal would distort at 0 K, but that functional can invent such a mode in a magnetic metal. In our test it gave a stable ferromagnet (hcp Co) a mode of about 250i cm⁻¹ in two codes, where PBEsol has a real one at 266 cm⁻¹.", "The remaining notes are on the crystal's structure and ground state.", "The magnetic order is undecided, since the lowest states are too close to rank with confidence."]}, "run_times": {"this_property": ["Our DFT code, r²SCAN single point, 146 runs (spin-polarised): from 43 s (20 atoms, 192 k-points) to 4.2 min (40 atoms, 96 k-points) on 16 vCPUs (AMD EPYC), summing to 5.1 h.", "phonopy, phonon spectrum and thermal properties from given force constants (20 atoms): 3 s on 4 vCPUs (AMD EPYC).", "phonopy, phonon density of states from given force constants (20 atoms): 3 s on 4 vCPUs (AMD EPYC).", "Together these used 82 vCPU-hours."]}}